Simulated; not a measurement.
{"formula": "La4Cu5As8", "space_group": "Amm2", "property": "plasma frequency and Fermi velocity", "method": {"name": "r²SCAN", "program": "The DFT code and BoltzTraP2 26.3.1", "known_error": "In our tests on 28 metals, its plasma frequencies missed the measured ones by 13% in the median and were mostly too high, most of all in the magnets Fe and FeSn, at 1.7 and 2.6 times the measured."}, "notes": ["BoltzTraP2 interpolated the bands from 302 irreducible k-points. The sums over the Fermi surface are at 300 K, without spin–orbit coupling. The plasma frequency is Drude's, unscreened. All electrons are taken to have one mean free path λ, which isn't calculated. Correlations that make electrons heavier are left out."], "values": {"plasma_frequency_eV": 3.53, "rms_fermi_velocity_1e5_m_per_s": 7.88, "resistivity_times_mean_free_path_1e-16_ohm_m2": 34.6, "lowest_plasma_frequency_eV": 0.78, "highest_plasma_frequency_eV": 4.3, "resistivity_times_mean_free_path_along_best_axis_1e-16_ohm_m2": 23.6, "resistivity_times_mean_free_path_along_worst_axis_1e-16_ohm_m2": 448}, "structure": {"cell": {"a": 5.807, "b": 5.805, "c": 20.287}, "sites": [["La", "2a", 0, 0, 0], ["La", "2a", 0, 0, 0.242], ["La", "2b", 0.5, 0, 0.5001], ["La", "2b", 0.5, 0, 0.7422], ["Cu", "2a", 0, 0, 0.6794], ["Cu", "8f", 0.2541, 0.2448, 0.3705], ["As", "2a", 0, 0, 0.442], ["As", "2a", 0, 0, 0.8012], ["As", "2b", 0.5, 0, 0.2979], ["As", "2b", 0.5, 0, 0.9412], ["As", "8f", 0.2699, 0.2302, 0.1201]], "relaxed_in": "r²SCAN", "starting_structure": "a calculated one from the Materials Project"}, "ground_state": {"method": "r²SCAN", "program": "dft", "energy_above_hull_meV_per_atom": 10, "magnetic_order": "none"}, "notes_on_the_results": {"notes": ["The plasma frequency is 4.30 eV along a, 4.27 along b and 0.78 along c, with a root mean square of 3.53. On their own k-mesh, these sums have 0.15 states per eV and atom at the Fermi level.", "The resistivity times λ is 23.6 × 10⁻¹⁶ Ω m² along a, 23.8 along b and 448 along c, with a harmonic mean of 34.6."]}, "run_times": {"this_property": ["r²SCAN single point with band energies, 5 runs (17 atoms, 189 k-points): from 34 s (bands at 50 k-points) to 2.3 min (bands at 320 k-points) on 16 vCPUs, summing to 5.8 min.", "BoltzTraP2, band interpolation and Boltzmann transport, 3 runs (17 atoms, 6 bands): from 6 s (50 irreducible k-points) to 6 s (302 irreducible k-points) on 4 vCPUs (AMD EPYC), summing to 18 s.", "Together these used 93 vCPU-minutes."]}}